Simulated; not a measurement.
{"formula": "Ho9CSb5O4", "space_group": "P4/n", "property": "band gap", "method": {"name": "HSE06, without phonons or spin–orbit coupling", "program": "our DFT code", "known_error": "In our tests HSE06 closed several narrow gaps, of up to 0.3 eV, and an optical one of 0.75 eV. A zero can also be false where the real crystal has a lower symmetry."}, "notes": ["The calculation keeps the crystal's symmetry, so it could miss a gap that needs orbitals or charges to order, or atoms to pair.", "The remaining notes are on the crystal's structure and ground state.", "Ho is calculated as trivalent, with its 4f electrons held in the core, so their moment and levels are left out. Its PAW file is pslibrary's, regenerated with an added f projector that was set by agreement with VASP.", "The ground state's values with spin–orbit coupling are our DFT code's without it, plus the changes that VASP finds in r²SCAN, since our DFT code can't add it with our PAW files that hold 4f electrons in the core."], "structure": {"origin_choice": 2, "cell": {"a": 9.813, "c": 8.945}, "sites": [["Ho", "2c", 0.25, 0.25, 0.1886], ["Ho", "8g", 0.0257, 0.1699, 0.5037], ["Ho", "8g", 0.0452, 0.6448, 0.1635], ["C", "2c", 0.25, 0.25, 0.4403], ["Sb", "2c", 0.25, 0.25, 0.8331], ["Sb", "8g", 0.0577, 0.6534, 0.8067], ["O", "8g", 0.0234, 0.6282, 0.4066]], "relaxed_in": "r²SCAN", "starting_structure": "a calculated one from the Materials Project"}, "values": {"band_gap_eV": 0.0}, "ground_state": {"method": "r²SCAN", "program": "our DFT code", "energy_above_hull_meV_per_atom": 0, "band_gap_eV": 0.0, "band_gap_with_spin_orbit_eV": 0.0, "magnetic_order_without_4f_moments": "none"}, "run_times": {"this_property": ["Our DFT code, HSE06 single point with band energies (38 atoms, 8 k-points, bands at 3 k-points): 6.9 min on 32 vCPUs (Intel Xeon)."]}}